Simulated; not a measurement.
{"material": "amorphous SiO₂/largely crystalline HfO₂ with an oxide layer of 75% Tc and 25% Ba", "family": "dipole layers between amorphous silica and largely crystalline hafnia", "design": {"dopant": "Tc", "codopant": "Ba", "share": 25}, "added_cations_1e14_per_cm2": {"Ba": 1.81, "Tc": 5.44}, "method": "Learned potentials made this structure. NEP89 quenched the two films, and PET-MAD relaxed them, and then, with every mass set to 25 u, melted the middle of the stack at 5000 K, held it at 3200 K for 4.5 ps, cooled it to 1400 K in 9 ps and then to 100 K, and relaxed it. r²SCAN at 500 eV (PAW, Γ point, dipole correction) then relaxed it for up to 12 steps, towards 0.12 eV/Å. Atoms tagged 0 stayed where the potentials put them, and those tagged 2 moved as one body. The undoped stacks' and crystalline oxides' values were calculated beforehand in the DFT code, with the same PAW files. A threshold shift is the vacuum step of a blank, which is the same stack with a layer of HfO₂, less this stack's. In trials with Tc alone, no chain of bonds joined the silica to the hafnia in 8 of 11 cells. The shift of such a cell is that of two separate faces with the oxide between them, and not of a bonded gate stack.", "check_against_measurements": "This method missed its check: for six elements, differences between mean shifts were 0.32 V off, where 0.25 was allowed and predicting no change gives 0.44. That supports a large change's direction, and not its size. The other quantities are unchecked. No measured shift was compared for Ba. No measured shift was compared for Tc.", "limits": "There is no silicon channel, gate metal or fixed charge, and the layer was put at the interface by hand. The potentials have no explicit long-range electrostatics. PET-MAD's energies favour large dipoles more than r²SCAN's do, so it probably exaggerates differences between layers. The slab's free faces can set its gap. The melt's height is fixed by an assumed volume for each oxide, which the added thickness mostly repeats.", "note": "This is one small glass. Its step scatters from glass to glass by 0.6 to 1.2 V, depending on the layer, so only the mean of many is a prediction. A state's shares are as the DFT code divides it among the atoms, and another division would give other shares.", "zero_of_the_shifts": "The blank only adds HfO₂ to HfO₂, which should shift nothing, yet its vacuum step lies 0.26 ± 0.05 V from that of the stack with no layer, for an unknown cause. So the zero of these shifts is unsure by about that much, and those from the blank were mostly more negative than the measured ones.", "left_out_of_the_mean_because": "the gap was under 0.2 eV", "r2SCAN": {"vacuum_step_hafnia_less_silica_eV": 1.739, "slab_gap_eV": 0.126, "highest_filled_state_shares": {"O": 0.96, "Si": 0.0, "Hf": 0.04, "Ba": 0.0, "Tc": 0.0}, "lowest_empty_state_shares": {"O": 0.5, "Si": 0.01, "Hf": 0.0, "Ba": 0.0, "Tc": 0.49}, "threshold_shift_V": -3.105, "largest_force_left_eV_per_angstrom": 1.497, "dopants": {"Ba": {"effective_coordination_number": 5.45, "oxygen_bond_angstrom": 2.646, "share_of_its_oxygens_on_Si": 0.27, "share_of_its_oxygens_on_Hf": 0.55}, "Tc": {"effective_coordination_number": 4.03, "oxygen_bond_angstrom": 1.736, "share_of_its_oxygens_on_Si": 0.15, "share_of_its_oxygens_on_Hf": 0.31}}, "Si_O_Si_bridges": 45, "oxygens_on_one_Si": 6, "O_O_bonds": 0}, "structure_from_the_learned_potentials": {"cell_angstrom": [10.5, 10.5, 32.0], "elements": "O O O O O Si Si O Si Si Si Si O O O O O O Si O O O Si O Si Si O Si Si O O O O O O Si O O O O Si O O O O Si Si Si O O O Si Si Si O O O O O O O Si O O O Si O O Si Si O O Hf O O O Hf Hf O O O O Hf O O Hf O O Hf O Hf O O O Hf O O O O O Hf Hf O O O O O O O Hf O O O O O O O Hf Hf Hf Hf O O O O O Hf O O Hf Hf O O Hf Hf O O Hf Hf O Hf Hf O O O O O O O Ba O Tc O Tc O O O O O O O Tc O Tc O O Tc O O Tc O O O O Ba", "tags": "0001110111010010110000111011001110100011000101001010110000100111100011111221121121211121112222111222211222222112111211222111222222121121121112211111111111111111111111111111111", "positions_angstrom": [[0.65, 7.372, 8.799], [7.923, 1.244, 9.028], [8.606, 9.774, 6.014], [5.628, 3.901, 12.607], [4.784, 9.451, 12.127], [8.037, 6.44, 10.102], [7.054, 9.508, 6.457], [6.84, 5.928, 11.114], [8.167, 2.801, 9.374], [3.559, 8.473, 11.664], [3.577, 5.791, 7.39], [2.07, 7.296, 14.28], [9.646, 9.429, 8.322], [1.666, 3.479, 5.462], [8.803, 7.844, 10.304], [0.365, 2.667, 7.561], [8.198, 4.103, 12.412], [3.966, 7.132, 10.798], [6.63, 6.561, 7.192], [2.725, 1.775, 7.084], [2.504, 6.864, 6.79], [7.392, 6.573, 8.637], [4.198, 3.34, 11.974], [1.282, 0.992, 11.669], [6.814, 4.353, 11.575], [6.426, 0.661, 8.765], [5.725, 0.394, 10.17], [9.505, 4.141, 11.412], [10.016, 9.482, 6.754], [9.395, 3.806, 5.69], [9.463, 2.876, 10.379], [9.254, 5.377, 10.375], [2.784, 9.495, 10.673], [0.58, 0.2, 6.571], [7.414, 1.71, 15.391], [1.262, 1.297, 7.574], [8.175, 3.65, 8.003], [7.003, 2.709, 5.763], [6.894, 3.385, 10.265], [1.962, 5.624, 11.282], [0.353, 3.848, 6.414], [1.536, 0.612, 9.002], [5.041, 6.431, 7.481], [4.249, 1.737, 11.747], [3.737, 4.37, 6.644], [3.44, 6.716, 16.985], [5.783, 1.675, 6.073], [3.136, 2.977, 6.079], [4.848, 2.278, 14.752], [4.432, 2.27, 5.346], [1.961, 5.714, 13.924], [7.929, 3.869, 6.416], [3.285, 5.695, 10.363], [1.473, 10.414, 10.456], [6.676, 9.743, 8.03], [6.801, 7.912, 6.288], [5.627, 1.62, 7.707], [6.175, 0.134, 5.631], [1.711, 1.63, 20.96], [0.434, 5.36, 7.031], [0.163, 8.031, 6.337], [10.088, 8.431, 9.504], [0.274, 9.355, 10.62], [4.155, 4.344, 10.687], [2.685, 7.518, 15.746], [0.928, 6.899, 7.244], [2.892, 5.455, 8.821], [7.207, 5.324, 6.306], [5.249, 0.444, 11.688], [1.736, 4.778, 12.642], [0.254, 4.196, 12.404], [2.78, 8.045, 13.026], [7.085, 2.532, 21.305], [1.543, 0.108, 24.642], [10.287, 8.213, 26.652], [6.712, 6.613, 22.956], [3.524, 2.632, 21.389], [3.29, 1.524, 25.125], [10.281, 6.18, 22.906], [10.283, 1.164, 23.054], [6.792, 0.154, 26.596], [1.798, 4.85, 20.334], [10.288, 6.773, 25.128], [1.096, 7.447, 18.606], [7.187, 3.279, 19.439], [8.378, 5.27, 22.477], [5.039, 7.887, 24.838], [1.818, 7.328, 21.06], [10.482, 8.31, 20.489], [3.317, 1.375, 23.01], [5.04, 9.36, 26.226], [8.551, 5.359, 24.642], [3.29, 0.155, 26.598], [8.536, 7.885, 24.84], [5.117, 10.454, 22.457], [8.927, 3.801, 21.299], [8.119, 6.951, 14.566], [6.786, 8.213, 26.654], [5.039, 2.639, 24.834], [6.791, 5.404, 26.597], [5.04, 4.11, 26.225], [1.731, 5.756, 22.431], [0.052, 9.209, 22.361], [10.292, 5.404, 26.602], [3.29, 5.405, 26.6], [3.29, 8.215, 26.652], [8.551, 0.107, 24.642], [1.542, 5.357, 24.642], [10.292, 0.153, 26.6], [1.461, 0.148, 22.463], [3.059, 4.195, 22.584], [8.54, 2.636, 24.84], [3.239, 9.512, 22.049], [3.331, 10.104, 18.872], [5.316, 9.258, 20.68], [1.539, 7.886, 24.841], [6.762, 9.254, 22.736], [3.566, 8.316, 20.324], [3.288, 6.775, 25.127], [6.787, 6.774, 25.128], [1.54, 9.36, 26.227], [5.173, 1.464, 21.134], [4.983, 3.975, 20.995], [8.306, 0.983, 21.01], [5.044, 0.112, 24.641], [10.292, 2.963, 26.649], [8.54, 9.359, 26.227], [6.788, 2.964, 26.651], [1.543, 2.636, 24.838], [1.542, 4.109, 26.227], [8.615, 10.321, 22.509], [3.292, 2.964, 26.651], [7.538, 5.956, 20.652], [5.008, 5.305, 22.507], [6.789, 1.526, 25.126], [1.277, 9.934, 20.252], [7.645, 5.245, 17.669], [8.543, 4.109, 26.226], [6.704, 7.859, 21.213], [6.828, 1.264, 23.068], [8.535, 4.728, 19.32], [10.291, 1.523, 25.125], [5.041, 5.36, 24.64], [3.79, 7.53, 18.352], [6.399, 0.797, 12.815], [0.339, 2.206, 14.158], [2.844, 3.603, 12.806], [4.815, 6.751, 20.938], [3.37, 6.644, 23.089], [6.712, 4.745, 15.442], [9.528, 9.261, 18.769], [0.722, 0.74, 13.44], [1.086, 1.03, 17.941], [9.667, 6.793, 15.266], [4.671, 5.902, 16.379], [0.472, 7.738, 14.362], [9.634, 7.241, 16.873], [7.8, 9.155, 16.516], [10.459, 4.59, 18.222], [10.0, 5.146, 15.253], [2.396, 5.544, 17.657], [1.066, 5.726, 18.978], [6.767, 4.052, 22.762], [2.137, 0.812, 19.216], [8.576, 8.589, 21.127], [6.949, 7.995, 18.953], [6.047, 1.083, 14.618], [9.858, 10.263, 13.484], [3.186, 2.251, 19.238], [7.857, 9.286, 18.199], [1.969, 0.011, 14.308], [10.029, 6.262, 20.018], [7.115, 0.239, 18.579], [5.485, 10.202, 15.366], [5.3, 5.121, 18.829]]}, "structure_after_r2SCAN": {"cell_angstrom": [10.5, 10.5, 32.0], "elements": "O O O O O Si Si O Si Si Si Si O O O O O O Si O O O Si O Si Si O Si Si O O O O O O Si O O O O Si O O O O Si Si Si O O O Si Si Si O O O O O O O Si O O O Si O O Si Si O O Hf O O O Hf Hf O O O O Hf O O Hf O O Hf O Hf O O O Hf O O O O O Hf Hf O O O O O O O Hf O O O O O O O Hf Hf Hf Hf O O O O O Hf O O Hf Hf O O Hf Hf O O Hf Hf O Hf Hf O O O O O O O Ba O Tc O Tc O O O O O O O Tc O Tc O O Tc O O Tc O O O O Ba", "tags": "0001110111010010110000111011001110100011000101001010110000100111100011111221121121211121112222111222211222222112111211222111222222121121121112211111111111111111111111111111111", "positions_angstrom": [[0.65, 7.372, 8.799], [7.923, 1.244, 9.028], [8.606, 9.774, 6.014], [5.686, 3.914, 12.588], [4.76, 9.475, 12.098], [8.07, 6.438, 10.093], [7.054, 9.508, 6.457], [6.893, 5.925, 11.116], [8.178, 2.796, 9.37], [3.59, 8.471, 11.543], [3.577, 5.791, 7.39], [2.011, 7.437, 14.143], [9.646, 9.429, 8.322], [1.666, 3.479, 5.462], [8.823, 7.847, 10.298], [0.365, 2.667, 7.561], [8.261, 4.085, 12.363], [4.054, 7.107, 10.741], [6.63, 6.561, 7.192], [2.725, 1.775, 7.084], [2.504, 6.864, 6.79], [7.392, 6.573, 8.637], [4.245, 3.368, 11.996], [1.499, 0.909, 11.686], [6.865, 4.346, 11.558], [6.426, 0.661, 8.765], [5.662, 0.419, 10.131], [9.566, 4.13, 11.366], [10.016, 9.482, 6.754], [9.395, 3.806, 5.69], [9.495, 2.872, 10.328], [9.292, 5.377, 10.339], [2.871, 9.436, 10.451], [0.58, 0.2, 6.571], [8.27, 1.598, 14.838], [1.262, 1.297, 7.574], [8.175, 3.65, 8.003], [7.003, 2.709, 5.763], [6.913, 3.383, 10.247], [2.011, 5.622, 11.259], [0.353, 3.848, 6.414], [1.536, 0.612, 9.002], [5.041, 6.431, 7.481], [4.314, 1.758, 11.84], [3.737, 4.37, 6.644], [3.682, 6.78, 16.578], [5.783, 1.675, 6.073], [3.136, 2.977, 6.079], [5.563, 2.173, 14.996], [4.432, 2.27, 5.346], [1.845, 5.835, 13.862], [7.929, 3.869, 6.416], [3.329, 5.682, 10.356], [1.558, 10.371, 10.429], [6.676, 9.743, 8.03], [6.801, 7.912, 6.288], [5.627, 1.62, 7.707], [6.175, 0.134, 5.631], [2.188, 1.495, 20.472], [0.434, 5.36, 7.031], [0.163, 8.031, 6.337], [10.109, 8.443, 9.513], [0.329, 9.349, 10.621], [4.189, 4.323, 10.668], [2.884, 7.71, 15.451], [0.928, 6.899, 7.244], [2.892, 5.455, 8.821], [7.207, 5.324, 6.306], [5.288, 0.452, 11.686], [1.763, 4.814, 12.644], [0.344, 4.114, 12.307], [2.648, 8.083, 12.785], [7.474, 2.556, 20.904], [1.995, 0.136, 24.216], [10.739, 8.241, 26.226], [7.149, 6.647, 22.494], [3.957, 2.589, 20.939], [3.742, 1.553, 24.7], [10.69, 6.214, 22.427], [10.759, 1.189, 22.603], [7.244, 0.183, 26.171], [2.25, 4.917, 19.724], [10.74, 6.801, 24.703], [1.535, 7.4, 18.34], [7.497, 3.27, 18.985], [8.793, 5.31, 22.041], [5.491, 7.916, 24.412], [2.245, 7.32, 20.804], [10.988, 8.238, 20.145], [3.762, 1.402, 22.573], [5.492, 9.389, 25.801], [9.002, 5.387, 24.217], [3.741, 0.183, 26.172], [8.988, 7.913, 24.415], [5.589, 10.452, 22.058], [9.292, 3.844, 20.813], [7.98, 7.362, 14.698], [7.238, 8.242, 26.229], [5.491, 2.667, 24.409], [7.243, 5.432, 26.172], [5.492, 4.138, 25.8], [2.168, 5.742, 22.079], [0.516, 9.272, 21.896], [10.744, 5.432, 26.176], [3.742, 5.434, 26.174], [3.742, 8.243, 26.227], [9.003, 0.136, 24.217], [1.994, 5.386, 24.217], [10.744, 0.181, 26.174], [1.953, 0.157, 22.089], [3.42, 4.181, 22.042], [8.992, 2.664, 24.414], [3.741, 9.468, 21.773], [4.002, 10.172, 18.292], [5.721, 9.241, 20.234], [1.991, 7.914, 24.416], [7.227, 9.267, 22.278], [3.938, 8.352, 19.98], [3.74, 6.804, 24.701], [7.239, 6.803, 24.703], [1.992, 9.388, 25.802], [5.598, 1.422, 20.677], [5.463, 3.924, 20.647], [8.697, 0.975, 20.552], [5.496, 0.14, 24.216], [10.744, 2.992, 26.224], [8.992, 9.387, 25.802], [7.24, 2.993, 26.225], [1.994, 2.664, 24.412], [1.994, 4.138, 25.801], [9.076, 10.354, 22.065], [3.744, 2.992, 26.226], [7.89, 5.99, 20.167], [5.456, 5.333, 22.092], [7.241, 1.554, 24.701], [2.096, 9.682, 19.773], [7.813, 5.326, 17.269], [8.995, 4.138, 25.801], [7.15, 7.898, 20.75], [7.27, 1.289, 22.627], [8.811, 4.715, 18.864], [10.743, 1.551, 24.7], [5.493, 5.389, 24.215], [4.107, 7.481, 17.967], [6.566, 0.746, 12.665], [0.682, 2.235, 14.19], [2.937, 3.701, 12.866], [5.221, 6.741, 20.501], [3.835, 6.607, 22.678], [6.962, 4.837, 15.13], [10.194, 9.527, 18.558], [0.802, 0.751, 13.431], [1.612, 0.884, 17.511], [9.576, 7.092, 15.23], [4.854, 5.946, 15.891], [0.444, 7.946, 14.291], [9.88, 7.08, 16.881], [9.089, 9.301, 15.968], [10.695, 4.457, 17.8], [9.796, 5.477, 14.783], [2.54, 5.59, 17.016], [1.341, 5.641, 18.444], [7.225, 4.08, 22.375], [2.733, 0.737, 18.742], [9.053, 8.521, 20.714], [7.642, 8.443, 18.332], [6.708, 0.996, 14.524], [9.776, 10.565, 13.297], [3.631, 2.292, 18.762], [8.707, 9.607, 17.644], [1.825, -0.227, 14.33], [10.398, 6.212, 19.539], [8.006, 0.637, 17.693], [6.406, 10.075, 15.362], [5.474, 5.0, 18.439]]}, "run_times": ["melt and quench of 2 cells with the learned potential PET-MAD, 64 runs (175 atoms): 2,248 to 10,662 s each on 4 vCPUs (AMD EPYC, Intel Xeon).", "r²SCAN relaxation, 127 runs (175 atoms): 218 to 2,602 s each on 16 vCPUs (AMD EPYC, Intel Xeon).", "HSE06 single point, 2 runs (175 atoms): 895 to 1,028 s each on 16 vCPUs (AMD EPYC)."]}